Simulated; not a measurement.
{"formula": "NaCd2ZnF8", "space_group": "Cmmm", "property": "effective masses", "method": {"name": "r²SCAN without spin–orbit coupling or phonons, as the bare bands' conductivity masses, averaged over each edge's carriers at 300 K", "program": "The DFT code and BoltzTraP2 26.3.1", "known_error": "Our tests don't cover masses that fail their checks, or that are from a gap under 0.1 eV."}, "notes": ["Values are capped at 50 mₑ. A heavier mass is only rough, and the interpolation's noise can make it far too light.", "The remaining notes are on the crystal's structure and ground state.", "By the formula's charges, its anions' p bands have holes, which r²SCAN tends to spread too far. A real crystal would probably trap those, on single anions or between two, and so have a wider gap.", "r²SCAN can choose the wrong magnetic order, or give one to a crystal that really has none."], "caution": "Some of these results are doubtful; see the notes after them.", "structure": {"cell": {"a": 6.96, "b": 7.072, "c": 6.774}, "sites": [["Na", "2a", 0, 0, 0], ["Cd", "4l", 0, 0.5, 0.2533], ["Zn", "2d", 0, 0, 0.5], ["F", "4i", 0, 0.3082, 0], ["F", "4j", 0, 0.2925, 0.5], ["F", "8o", 0.1846, 0, 0.2916]], "relaxed_in": "r²SCAN", "starting_structure": "a calculated one from the Alexandria database"}, "values": {"electron_mass_mₑ": null, "hole_mass_mₑ": null}, "ground_state": {"method": "r²SCAN", "program": "dft", "energy_above_hull_meV_per_atom": 46, "magnetic_order": "antiferromagnetic"}, "notes_on_the_results": {"notes": ["Carrier masses, by BoltzTraP2 on the DFT code's bands in r²SCAN without spin–orbit coupling, whose gap is 0.09 eV. They are averaged over the carriers in all of a band edge's valleys at 300 K, with one relaxation time, and over magnetic domains. The figures in these notes are only a guide, and aren't given as values.", "Electrons: 1.50 mₑ along a, 22.4 along c and 97 along b, with a harmonic mean of 4.17. Their density-of-states mass, with all bands and valleys, is 12.4 mₑ. At the edge's own wavevector, the next band of its spin lies 5.51 eV higher. Among the states within 0.1 eV of the edge, that vertical distance falls to about 4.66 eV.", "Holes: 4.15 mₑ along b, 6.43 along c and 14.1 along a, with a harmonic mean of 6.42. Their density-of-states mass, with all bands and valleys, is 12.7 mₑ. At the edge's own wavevector, the next band of its spin lies 0.04 eV lower. Among the states within 0.1 eV of the edge, that vertical distance falls to zero.", "The magnetic cell is twice as large as the crystal's primitive cell. That folds the bands, so the next band can be the same one, brought from another wavevector.", "With a gap under 0.1 eV the masses are unsure, since a slight error in the levels could close it, or change a light mass greatly."]}, "run_times": {"this_property": ["r²SCAN single point with band energies, 6 runs (24 atoms, 288 k-points, spin-polarised): from 42 s (bands at 48 k-points) to 2.7 min (bands at 266 k-points) on 16 vCPUs (Intel Xeon), summing to 10 min.", "BoltzTraP2, band interpolation and Boltzmann transport (24 atoms, 14 bands, 553 irreducible k-points): 7 s on 4 vCPUs (AMD EPYC).", "Together these used 2.7 vCPU-hours."]}}